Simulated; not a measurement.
{"material": "amorphous Zr₀.₉Sr₀.₁O₁.₉ on monolayer MoTe₂", "family": "amorphous insulators on monolayer channels", "design": {"channel": "MoTe2", "host": "Zr", "guest": "Sr", "share": 0.1, "nitrogen": 0}, "what": "one periodic stack of amorphous Zr₀.₉Sr₀.₁O₁.₉ and monolayer MoTe₂, with two interfaces", "formula": "Mo12Sr5Zr42H8O93Te24", "method": "A stack is periodic, with one perfect trigonal prismatic sheet of 12 formula units between the two faces of a film of the insulator. The film was melted and quenched alone by the learned potential PET-MAD, with every mass set to 25 u, and four hydrogens on each face, which extra anions balance (two H₂O in an oxide). Restraints kept it within 21 Å, the anions apart, and each hydrogen on an anion near its face. That potential, with D3's dispersion, laid the sheet on the film and set the stack's height. Then r²SCAN+rVV10 relaxed its atoms for up to about eight steps at Γ, and r²SCAN at one other k-point lined up the sheet and the film's middle by the potentials at their atoms. The insulator's edges are medians over 6 cells of the glass alone, which PET-MAD quenched and r²SCAN relaxed. They are from PBE0 with 1/ε∞ of exact exchange, in one snapshot of PET-MAD's zero-point and 300 K vibrations. The sheet is cut from the 2H crystal, as r²SCAN+rVV10 relaxes that. Its edges are the free sheet's in HSE06, each moved as spin–orbit coupling moves r²SCAN's. The code is our DFT code, but for the crystal, the spin–orbit shifts and the glass's ε∞, which are VASP's.", "check_against_measurements": {"summary": "This method failed its check, against 20 barriers for holes by photoemission on MoS₂ and WS₂ of one or more layers. A change of insulator was 1.31 eV off (root mean square), where 0.5 was allowed and predicting no change gives 1.28. The values were 1.0 eV off, and the worst, one each of TiO₂ and ZnO, 2.5 eV. Three changes of channel on silica were 0.95 eV off, against 0.57. Six conduction edges by internal photoemission were from 0.4 eV too low to 1.4 eV too high. These figures are from before hydrogen was tethered to the anions in the melt. The channel's gap, which the barrier for electrons subtracts, is unchecked, as are the density, the permittivity and the bonds.", "properties": {}}, "caveats": ["The barriers rest on the dipoles of the film's faces, which the potential and the assumed amount of hydrogen set, and the standard errors leave that out. The potential feels no long-range field, and nothing keeps a film unpolarised. So a stack's barriers are for the film's middle, between faces whose own can differ by 2 eV. An insulator that is grown on a sheet may meet it quite differently, and its screening of the sheet's gap isn't included.", "A stack has a gap if r²SCAN gives it over 0.3 eV at its one k-point. The others are averaged in, and the mean is unsound if they are the majority.", "By our own rule, a cell is partly crystallised if its cations' strongest Bragg peak is over half a perfect crystal's. Glassy ones have 0.15 to 0.4 of it, and some lie between.", "The hybrid's gaps of these glasses can miss those of real films by about 2 eV either way. Silica's is 9.9 eV against a measured 8.9 (Afanas'ev and Stesmans, 2000).", "The quick quench leaves defects in some films, such as molecules of water, or silicon with under four anions."], "this_stack": {"electron_barrier_ev": 1.461, "hole_barrier_ev": 2.74, "r2scan_gap_at_one_k_point_ev": 1.489}, "mean_of_all_stacks": {"electron_barrier_ev": 1.732, "hole_barrier_ev": 2.469, "percent_with_a_gap": 100.0}, "partly_crystallised": false, "strongest_bragg_peak_of_the_cations": 0.331, "closest_pair_across_without_hydrogen": {"atoms": "Te–O", "angstrom": 3.18}, "hydrogens_on_no_anion": 0, "oxygens_with_two_or_more_hydrogens": 0, "quench_ps": 15.0, "structure_from_learned_potential": {"lattice_angstrom": [[12.271, 0.0, 0.0], [-6.135, 10.627, 0.0], [0.0, 0.0, 25.403]], "sites_fractional": [["Mo", 0.1963, 0.6852, 0.0649], ["Te", 0.8617, 0.3488, 0.9961], ["Te", 0.8652, 0.3499, 0.1382], ["Mo", 0.3659, 0.0165, 0.0692], ["Te", 0.0279, 0.6838, 0.9952], ["Te", 0.0311, 0.6815, 0.1378], ["Mo", 0.1963, 0.1832, 0.0679], ["Te", 0.8599, 0.8475, 0.9998], ["Te", 0.8616, 0.8486, 0.1387], ["Mo", 0.3654, 0.5156, 0.0643], ["Te", 0.0287, 0.1797, 0.9973], ["Te", 0.0297, 0.1848, 0.1386], ["Mo", 0.5297, 0.8488, 0.0669], ["Te", 0.1957, 0.5153, 0.9943], ["Te", 0.2001, 0.5192, 0.1323], ["Mo", 0.5292, 0.3487, 0.0677], ["Te", 0.2002, 0.0156, 0.9996], ["Te", 0.1965, 0.0166, 0.1388], ["Mo", 0.6934, 0.6801, 0.0681], ["Te", 0.3626, 0.3455, 0.995], ["Te", 0.3627, 0.3511, 0.1375], ["Mo", 0.8621, 0.017, 0.0686], ["Te", 0.5314, 0.6837, 0.9947], ["Te", 0.5267, 0.6805, 0.1372], ["Mo", 0.697, 0.1828, 0.068], ["Te", 0.3648, 0.8523, 0.9957], ["Te", 0.3621, 0.8465, 0.1377], ["Mo", 0.8634, 0.5163, 0.0671], ["Te", 0.53, 0.1817, 0.9975], ["Te", 0.5318, 0.1841, 0.1395], ["Mo", 0.0299, 0.8482, 0.0686], ["Te", 0.6954, 0.5151, 0.997], ["Te", 0.6961, 0.5153, 0.1385], ["Mo", 0.0287, 0.3483, 0.066], ["Te", 0.6972, 0.0167, 0.9968], ["Te", 0.6946, 0.0151, 0.1386], ["O", 0.2211, 0.69, 0.4804], ["O", 0.7411, 0.0791, 0.4692], ["O", 0.1239, 0.6703, 0.3847], ["O", 0.4872, 0.3147, 0.8319], ["O", 0.0862, 0.4026, 0.2403], ["O", 0.8814, 0.6415, 0.6499], ["O", 0.6542, 0.8482, 0.5309], ["O", 0.409, 0.7019, 0.557], ["O", 0.0939, 0.8964, 0.7546], ["O", 0.4371, 0.241, 0.7275], ["O", 0.4735, 0.5681, 0.319], ["Zr", 0.0724, 0.8711, 0.8392], ["O", 0.3379, 0.9525, 0.4442], ["O", 0.1437, 0.8666, 0.518], ["Zr", 0.4843, 0.6529, 0.4936], ["O", 0.0156, 0.151, 0.7769], ["Zr", 0.8158, 0.8828, 0.5762], ["O", 0.8477, 0.7177, 0.5491], ["Zr", 0.3454, 0.9918, 0.5254], ["Zr", 0.7792, 0.4345, 0.6723], ["O", 0.6708, 0.0909, 0.591], ["Zr", 0.3452, 0.2903, 0.5457], ["Zr", 0.4393, 0.2039, 0.6467], ["Zr", 0.0252, 0.1067, 0.8532], ["O", 0.9531, 0.6524, 0.4486], ["O", 0.475, 0.3989, 0.3975], ["Zr", 0.0966, 0.144, 0.6171], ["O", 0.1566, 0.2355, 0.5478], ["O", 0.3624, 0.0237, 0.6836], ["O", 0.1579, 0.1114, 0.7036], ["O", 0.9418, 0.1974, 0.3238], ["O", 0.7104, 0.3632, 0.7504], ["Zr", 0.6079, 0.8653, 0.7086], ["Zr", 0.82, 0.7028, 0.4675], ["Zr", 0.9661, 0.9781, 0.7294], ["Zr", 0.9044, 0.4989, 0.5141], ["Zr", 0.7333, 0.9204, 0.446], ["O", 0.8041, 0.8798, 0.2949], ["Zr", 0.2149, 0.6503, 0.5609], ["O", 0.5853, 0.2082, 0.3896], ["O", 0.1265, 0.4315, 0.7301], ["Zr", 0.0535, 0.1689, 0.3795], ["O", 0.2094, 0.7567, 0.7359], ["Zr", 0.017, 0.7077, 0.7136], ["Sr", 0.7111, 0.2875, 0.3095], ["O", 0.1638, 0.2638, 0.8814], ["O", 0.7082, 0.108, 0.272], ["O", 0.9456, 0.7336, 0.3299], ["O", 0.8605, 0.0629, 0.8851], ["Zr", 0.1606, 0.803, 0.441], ["O", 0.8689, 0.8974, 0.4919], ["O", 0.8398, 0.3235, 0.5368], ["O", 0.9627, 0.1134, 0.6793], ["O", 0.0058, 0.463, 0.4633], ["O", 0.0895, 0.0513, 0.3379], ["Zr", 0.0059, 0.7802, 0.5924], ["O", 0.7434, 0.4984, 0.4907], ["O", 0.3388, 0.546, 0.4414], ["Zr", 0.7308, 0.689, 0.6816], ["Sr", 0.6775, 0.6101, 0.3275], ["O", 0.052, 0.9748, 0.9013], ["O", 0.6091, 0.5791, 0.7912], ["Zr", 0.577, 0.4041, 0.7651], ["Zr", 0.481, 0.6445, 0.8217], ["O", 0.6539, 0.6575, 0.6068], ["O", 0.3683, 0.9953, 0.791], ["Zr", 0.8142, 0.1238, 0.6437], ["Sr", 0.4098, 0.5521, 0.6326], ["Zr", 0.5957, 0.3553, 0.4348], ["Zr", 0.9253, 0.5797, 0.365], ["O", 0.7011, 0.91, 0.6297], ["O", 0.9085, 0.083, 0.5808], ["O", 0.2728, 0.1654, 0.6105], ["O", 0.2283, 0.535, 0.3461], ["O", 0.6489, 0.9999, 0.378], ["Sr", 0.5793, 0.1227, 0.7471], ["O", 0.2797, 0.1174, 0.5027], ["Zr", 0.3329, 0.3254, 0.8472], ["O", 0.4999, 0.9673, 0.511], ["O", 0.0519, 0.8951, 0.4273], ["Zr", 0.0889, 0.0121, 0.4945], ["O", 0.4765, 0.8558, 0.6528], ["Zr", 0.3631, 0.4665, 0.3696], ["O", 0.6515, 0.7804, 0.8444], ["O", 0.0321, 0.6354, 0.5638], ["Zr", 0.7787, 0.7458, 0.8104], ["Zr", 0.2771, 0.0706, 0.7549], ["Zr", 0.5473, 0.8988, 0.5755], ["O", 0.7377, 0.4361, 0.5882], ["O", 0.5556, 0.6798, 0.7012], ["O", 0.7816, 0.7629, 0.4009], ["O", 0.3184, 0.6295, 0.786], ["O", 0.2215, 0.6408, 0.6443], ["O", 0.4224, 0.7661, 0.8631], ["O", 0.8964, 0.8577, 0.6508], ["O", 0.0948, 0.3476, 0.4039], ["O", 0.9715, 0.5267, 0.6988], ["O", 0.1694, 0.3296, 0.6507], ["O", 0.1208, 0.4676, 0.5739], ["O", 0.0689, 0.1376, 0.4543], ["O", 0.6522, 0.496, 0.6907], ["Zr", 0.7685, 0.0339, 0.3191], ["Zr", 0.0696, 0.3901, 0.3172], ["O", 0.4208, 0.4879, 0.5423], ["O", 0.6111, 0.217, 0.4867], ["O", 0.3141, 0.8555, 0.583], ["O", 0.4616, 0.1341, 0.5752], ["O", 0.4818, 0.3727, 0.6084], ["Zr", 0.6256, 0.5104, 0.5557], ["Zr", 0.6623, 0.2425, 0.5651], ["O", 0.5607, 0.7816, 0.4362], ["O", 0.8582, 0.6969, 0.7456], ["Sr", 0.9862, 0.2617, 0.5047], ["O", 0.3107, 0.36, 0.7727], ["O", 0.413, 0.5047, 0.8698], ["Zr", 0.3042, 0.8387, 0.6663], ["O", 0.743, 0.484, 0.3876], ["O", 0.4979, 0.8783, 0.7625], ["O", 0.8752, 0.0044, 0.3866], ["O", 0.6264, 0.252, 0.6528], ["Zr", 0.5815, 0.0704, 0.439], ["O", 0.1809, 0.7976, 0.8476], ["O", 0.8876, 0.3157, 0.6477], ["O", 0.6342, 0.6254, 0.4907], ["O", 0.2126, 0.3066, 0.3273], ["O", 0.0329, 0.9642, 0.5726], ["Zr", 0.3232, 0.8096, 0.8021], ["O", 0.5107, 0.3532, 0.5057], ["O", 0.941, 0.4351, 0.3369], ["O", 0.7692, 0.8502, 0.7356], ["O", 0.1238, 0.82, 0.6538], ["O", 0.7174, 0.0614, 0.7097], ["O", 0.2018, 0.0952, 0.8222], ["O", 0.7865, 0.5071, 0.2857], ["Zr", 0.1505, 0.2844, 0.7307], ["Zr", 0.0757, 0.4535, 0.6574], ["O", 0.9029, 0.7287, 0.8559], ["Zr", 0.9495, 0.8863, 0.3585], ["Zr", 0.1706, 0.5444, 0.4224], ["O", 0.9362, 0.93, 0.8087], ["H", 0.1539, 0.471, 0.2215], ["H", 0.2266, 0.259, 0.3007], ["H", 0.8368, 0.5447, 0.2548], ["H", 0.82, 0.8726, 0.2581], ["H", 0.4932, 0.8331, 0.8811], ["H", 0.2479, 0.5619, 0.7665], ["H", 0.7835, 0.989, 0.8744], ["H", 0.9753, 0.9185, 0.9202]]}, "structure_after_r2scan": {"lattice_angstrom": [[12.271, 0.0, 0.0], [-6.135, 10.627, 0.0], [0.0, 0.0, 25.403]], "sites_fractional": [["Mo", 0.2346, 0.6981, 0.0672], ["Te", 0.9007, 0.3533, 0.9961], ["Te", 0.9025, 0.3553, 0.1411], ["Mo", 0.4116, 0.0214, 0.07], ["Te", 0.0667, 0.6892, 0.9954], ["Te", 0.0685, 0.6862, 0.1411], ["Mo", 0.2337, 0.1949, 0.0693], ["Te", 0.9002, 0.8551, 0.9989], ["Te", 0.8991, 0.8525, 0.1417], ["Mo", 0.4117, 0.5212, 0.066], ["Te", 0.0654, 0.1849, 0.9979], ["Te", 0.0678, 0.1893, 0.1421], ["Mo", 0.5583, 0.8439, 0.0689], ["Te", 0.2341, 0.5213, 0.9991], ["Te", 0.2393, 0.5245, 0.132], ["Mo", 0.5589, 0.3448, 0.0683], ["Te", 0.237, 0.0206, 0.0029], ["Te", 0.2353, 0.0212, 0.1372], ["Mo", 0.7323, 0.6937, 0.0686], ["Te", 0.3992, 0.3504, 0.9951], ["Te", 0.4014, 0.3557, 0.1402], ["Mo", 0.9072, 0.0212, 0.0705], ["Te", 0.5693, 0.6889, 0.9944], ["Te", 0.566, 0.6847, 0.1407], ["Mo", 0.7343, 0.1961, 0.0695], ["Te", 0.4028, 0.8566, 0.996], ["Te", 0.4001, 0.8522, 0.1415], ["Mo", 0.9097, 0.5212, 0.0682], ["Te", 0.5683, 0.1864, 0.9965], ["Te", 0.569, 0.1895, 0.1422], ["Mo", 0.0603, 0.8458, 0.0699], ["Te", 0.7336, 0.5198, 0.0005], ["Te", 0.7342, 0.5197, 0.1355], ["Mo", 0.0599, 0.3465, 0.0684], ["Te", 0.7331, 0.0205, 0.0024], ["Te", 0.7316, 0.0194, 0.1374], ["O", 0.2059, 0.6842, 0.4815], ["O", 0.7325, 0.078, 0.4703], ["O", 0.1133, 0.6679, 0.3855], ["O", 0.4871, 0.3219, 0.8324], ["O", 0.0974, 0.4053, 0.2405], ["O", 0.8743, 0.6412, 0.652], ["O", 0.6461, 0.8455, 0.5316], ["O", 0.3948, 0.6981, 0.5526], ["O", 0.087, 0.9043, 0.7536], ["O", 0.4263, 0.2428, 0.7268], ["O", 0.4644, 0.5733, 0.3188], ["Zr", 0.0228, 0.8333, 0.8344], ["O", 0.3223, 0.9492, 0.4455], ["O", 0.1351, 0.867, 0.5208], ["Zr", 0.4728, 0.647, 0.4929], ["O", 0.0092, 0.1539, 0.7749], ["Zr", 0.8111, 0.8879, 0.5769], ["O", 0.8395, 0.7221, 0.552], ["Zr", 0.3366, 0.9909, 0.5264], ["Zr", 0.772, 0.4257, 0.6728], ["O", 0.6575, 0.0847, 0.5917], ["Zr", 0.3376, 0.2895, 0.5473], ["Zr", 0.4311, 0.2017, 0.647], ["Zr", 0.0371, 0.1154, 0.8502], ["O", 0.9434, 0.6518, 0.4503], ["O", 0.4764, 0.4107, 0.396], ["Zr", 0.0897, 0.1471, 0.6182], ["O", 0.1506, 0.2398, 0.5491], ["O", 0.3555, 0.0226, 0.6855], ["O", 0.1456, 0.1121, 0.7004], ["O", 0.9325, 0.1943, 0.3233], ["O", 0.7023, 0.3547, 0.7492], ["Zr", 0.5888, 0.854, 0.7076], ["Zr", 0.8125, 0.7043, 0.4704], ["Zr", 0.9582, 0.9801, 0.728], ["Zr", 0.8968, 0.4996, 0.5142], ["Zr", 0.7235, 0.9189, 0.4463], ["O", 0.7977, 0.8786, 0.2959], ["Zr", 0.2039, 0.6507, 0.5631], ["O", 0.5746, 0.2071, 0.3901], ["O", 0.1055, 0.4141, 0.7322], ["Zr", 0.0439, 0.1674, 0.3792], ["O", 0.1919, 0.7486, 0.7346], ["Zr", 0.0135, 0.706, 0.7132], ["Sr", 0.6976, 0.2854, 0.3094], ["O", 0.1672, 0.2722, 0.8817], ["O", 0.6984, 0.1072, 0.2732], ["O", 0.9362, 0.7315, 0.3319], ["O", 0.8769, 0.0683, 0.887], ["Zr", 0.1481, 0.7986, 0.4426], ["O", 0.8621, 0.9008, 0.4925], ["O", 0.8301, 0.3232, 0.5367], ["O", 0.9464, 0.1061, 0.6778], ["O", 0.9916, 0.4593, 0.4611], ["O", 0.0798, 0.0483, 0.3388], ["Zr", 0.005, 0.7889, 0.5926], ["O", 0.735, 0.4996, 0.4925], ["O", 0.3269, 0.5407, 0.4413], ["Zr", 0.7394, 0.6844, 0.68], ["Sr", 0.6628, 0.6025, 0.3325], ["O", 0.081, 0.9809, 0.8883], ["O", 0.6079, 0.5774, 0.787], ["Zr", 0.5724, 0.4015, 0.7649], ["Zr", 0.4475, 0.626, 0.802], ["O", 0.6411, 0.6542, 0.6127], ["O", 0.3439, 0.99, 0.7976], ["Zr", 0.7976, 0.1157, 0.6466], ["Sr", 0.3992, 0.5616, 0.6348], ["Zr", 0.5878, 0.3549, 0.4358], ["Zr", 0.9165, 0.5762, 0.3647], ["O", 0.6935, 0.9074, 0.6323], ["O", 0.897, 0.084, 0.581], ["O", 0.2638, 0.1624, 0.6109], ["O", 0.2179, 0.5323, 0.3466], ["O", 0.6425, 0.999, 0.3791], ["Sr", 0.5636, 0.1161, 0.7499], ["O", 0.2711, 0.1178, 0.5034], ["Zr", 0.3376, 0.342, 0.8467], ["O", 0.4899, 0.9664, 0.5094], ["O", 0.0424, 0.894, 0.4287], ["Zr", 0.0813, 0.0141, 0.4942], ["O", 0.4638, 0.822, 0.6466], ["Zr", 0.3538, 0.4684, 0.3683], ["O", 0.615, 0.7902, 0.8171], ["O", 0.022, 0.6371, 0.5639], ["Zr", 0.7493, 0.7488, 0.8068], ["Zr", 0.2653, 0.0658, 0.7534], ["Zr", 0.5364, 0.8944, 0.5733], ["O", 0.7274, 0.4334, 0.5896], ["O", 0.5028, 0.6657, 0.7186], ["O", 0.7728, 0.762, 0.4032], ["O", 0.275, 0.6159, 0.787], ["O", 0.2154, 0.6348, 0.6461], ["O", 0.4093, 0.7657, 0.8524], ["O", 0.8977, 0.8568, 0.649], ["O", 0.081, 0.3455, 0.4021], ["O", 0.9646, 0.5231, 0.6973], ["O", 0.1671, 0.331, 0.6535], ["O", 0.1066, 0.4668, 0.5743], ["O", 0.0615, 0.1398, 0.4544], ["O", 0.6503, 0.4939, 0.6913], ["Zr", 0.7583, 0.0308, 0.3186], ["Zr", 0.0602, 0.3873, 0.3159], ["O", 0.4162, 0.4892, 0.5448], ["O", 0.6025, 0.2168, 0.487], ["O", 0.3163, 0.8587, 0.5852], ["O", 0.4535, 0.1365, 0.5744], ["O", 0.4742, 0.3701, 0.6094], ["Zr", 0.6152, 0.5084, 0.5573], ["Zr", 0.6547, 0.2398, 0.5658], ["O", 0.5517, 0.7784, 0.4362], ["O", 0.8681, 0.7045, 0.7532], ["Sr", 0.9732, 0.2578, 0.5057], ["O", 0.3269, 0.4063, 0.7725], ["O", 0.4193, 0.5209, 0.865], ["Zr", 0.3094, 0.8354, 0.6716], ["O", 0.7374, 0.4777, 0.3895], ["O", 0.4425, 0.8722, 0.7411], ["O", 0.8666, 0.0036, 0.3874], ["O", 0.6167, 0.2452, 0.6528], ["Zr", 0.5736, 0.0706, 0.4391], ["O", 0.1314, 0.7592, 0.8382], ["O", 0.8747, 0.3095, 0.6483], ["O", 0.6269, 0.6252, 0.4925], ["O", 0.2061, 0.3036, 0.3285], ["O", 0.0266, 0.9696, 0.5722], ["Zr", 0.2951, 0.8003, 0.8027], ["O", 0.5021, 0.3546, 0.506], ["O", 0.9327, 0.4348, 0.3328], ["O", 0.7568, 0.8361, 0.7285], ["O", 0.1224, 0.8165, 0.6526], ["O", 0.698, 0.0501, 0.7132], ["O", 0.2162, 0.1538, 0.8067], ["O", 0.7743, 0.5068, 0.2881], ["Zr", 0.1602, 0.2885, 0.7345], ["Zr", 0.0652, 0.4459, 0.6588], ["O", 0.8565, 0.7254, 0.8626], ["Zr", 0.9389, 0.884, 0.359], ["Zr", 0.1589, 0.5412, 0.4226], ["O", 0.9231, 0.9302, 0.8063], ["H", 0.1771, 0.4601, 0.2237], ["H", 0.2191, 0.2541, 0.3023], ["H", 0.817, 0.5456, 0.2557], ["H", 0.8117, 0.8675, 0.2593], ["H", 0.4916, 0.8232, 0.866], ["H", 0.2083, 0.549, 0.7657], ["H", 0.7927, 0.0043, 0.8782], ["H", 0.0292, 0.9477, 0.9199]]}, "definitions": "The barrier for holes is the channel's valence edge less the insulator's, and that for electrons is the insulator's conduction edge less the channel's. By our own rule, the glass's valence edge passes over one filled level for every 20 anions, which in oxides usually puts it 0.2 to 0.7 eV under the highest, and with nitrogen can put it further. Its conduction edge passes over up to as many empty levels that are spread over fewer than ten atoms.", "run_times": ["r²SCAN and HSE06 on the channel in our DFT code, 2 runs (3 to 12 atoms): 17 to 235 s each on 16 vCPUs (AMD EPYC, Intel Xeon).", "melt, quench and vibrations of the glass with PET-MAD, 6 runs (99 atoms): 1,407 to 3,397 s each on 4 vCPUs (AMD EPYC).", "r²SCAN relaxation of the glass in our DFT code, 6 runs (99 atoms): 95 to 653 s each on 16 vCPUs (AMD EPYC, Intel Xeon).", "levels of the glass in our DFT code, once with HSE06 and twice with dielectric-dependent PBE0, 6 runs (99 atoms): 239 to 383 s each on 16 vCPUs (AMD EPYC, Intel Xeon).", "melt and quench of the film with PET-MAD, 16 runs (148 atoms): 1,326 to 3,164 s each on 4 vCPUs (AMD EPYC, Intel Xeon).", "relaxation of the sheet on the film with PET-MAD and D3, 16 runs (184 atoms): 489 to 826 s each on 4 vCPUs (AMD EPYC).", "r²SCAN+rVV10 relaxation of the stack in our DFT code, 16 runs (184 atoms): 128 to 544 s each on 16 vCPUs (AMD EPYC, Intel Xeon)."]}